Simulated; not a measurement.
{"formula": "C32H28CuN4O8", "space_group": "P-1", "property": "Bader charges", "method": {"name": "r²SCAN+rVV10, with Bader's analysis of the density", "program": "our DFT code", "known_error": "In our tests on over 100 crystals, our DFT code's and VASP's mean charges of an element differed by 0.01 e in the median, and by about 0.3 e at most, in perchlorates, where our DFT code's match a calculation with all the electrons."}, "notes": ["Sites are numbered by element in the order of the structure's list, and are given only where an element's atoms differ by 0.05 e or more.", "A Bader charge is not an oxidation state: in a salt it's usually smaller, and in an alloy it also counts how the atoms share the space.", "Our own script averages the atoms' charges, and gives any maximum of the density on a bond between two like atoms of a non-metal or metalloid to those atoms.", "The remaining notes are on the crystal's structure and ground state.", "Without a U, the gap in r²SCAN+rVV10 of a compound with moments on an open d shell can be several times too narrow.", "r²SCAN+rVV10 can choose the wrong magnetic order, or give one to a crystal that really has none."], "caution": "The crystal's structure or ground state is in some doubt; see the notes after the results.", "values": {"mean_charges_e": {"N": -1.25, "H": 0.06, "Cu": 1.18, "C": 0.37, "O": -1.19}, "charges_of_unlike_sites_e": {"H1": 0.08, "H2": 0.01, "H3": 0.03, "H4": 0.07, "H5": 0.07, "H6": 0.02, "H7": 0.03, "H8": 0.1, "H9": 0.1, "H10": 0.06, "H11": 0.03, "H12": 0.03, "H13": 0.1, "H14": 0.08, "C1": 0.49, "C2": -0.02, "C3": -0.01, "C4": 0.4, "C5": 1.65, "C6": -0.07, "C7": 0.41, "C8": 0.48, "C9": 1.65, "C10": 0.0, "C11": 0.49, "C12": -0.05, "C13": 0.49, "C14": -0.03, "C15": -0.05, "C16": 0.01, "O1": -1.23, "O2": -1.14, "O3": -1.23, "O4": -1.14}, "mean_basin_volumes_Å3": {"N": 12.5, "H": 6.5, "Cu": 10.4, "C": 9.2, "O": 15.0}}, "structure": {"cell": {"a": 6.333, "b": 8.375, "c": 12.777, "alpha": 86.66, "beta": 89.1, "gamma": 84.16}, "sites": [["N", "2i", 0.1557, 0.9052, 0.1301], ["N", "2i", 0.2413, 0.9076, 0.912], ["H", "2i", -0.0231, 0.4593, 0.877], ["H", "2i", 0.0699, 0.3838, 0.2957], ["H", "2i", 0.0747, 0.427, 0.689], ["H", "2i", 0.1012, 0.6397, 0.876], ["H", "2i", 0.1239, 0.1891, 0.4317], ["H", "2i", 0.208, 0.4564, 0.4941], ["H", "2i", 0.2077, 0.6052, 0.6862], ["H", "2i", 0.2226, 0.8277, 0.3876], ["H", "2i", 0.2902, 0.2935, 0.1389], ["H", "2i", 0.383, 0.1047, 0.468], ["H", "2i", 0.395, 0.3902, 0.3979], ["H", "2i", 0.4637, 0.3669, 0.5315], ["H", "2i", 0.4488, 0.2892, 0.7292], ["H", "2i", 0.497, 0.1686, 0.3105], ["Cu", "1a", 0, 0, 0], ["C", "2i", 0.0837, 0.9138, 0.2312], ["C", "2i", 0.0794, 0.5435, 0.7227], ["C", "2i", 0.1093, 0.007, 0.7381], ["C", "2i", 0.1012, 0.5248, 0.8402], ["C", "2i", 0.171, 0.0185, 0.6247], ["C", "2i", 0.2385, 0.8344, 0.3032], ["C", "2i", 0.2565, 0.1988, 0.4836], ["C", "2i", 0.257, 0.9211, 0.8049], ["C", "2i", 0.3061, 0.3098, 0.9337], ["C", "2i", 0.3345, 0.3629, 0.4767], ["C", "2i", 0.3503, 0.8177, 0.136], ["C", "2i", 0.4048, 0.7758, 0.2441], ["C", "2i", 0.4255, 0.8207, 0.9453], ["C", "2i", 0.4426, 0.2242, 0.1433], ["C", "2i", 0.4534, 0.8391, 0.77], ["C", "2i", 0.4788, 0.778, 0.0496], ["O", "2i", 0.1479, 0.2712, 0.9797], ["O", "2i", 0.1822, 0.1712, 0.5907], ["O", "2i", 0.2138, 0.9048, 0.5707], ["O", "2i", 0.3058, 0.4359, 0.865]], "relaxed_in": "r²SCAN+rVV10", "starting_structure": "a measured one from the Crystallography Open Database"}, "ground_state": {"method": "r²SCAN+rVV10", "program": "our DFT code", "energy_above_hull_meV_per_atom": 224, "magnetic_order": "ferromagnetic", "kind_of_order_is_decided_in_this_method": false}, "notes_on_the_results": {"notes": ["The basins leave out 2% of the cell, where the density is under 0.001 electrons per bohr³.", "The remaining notes are on the crystal's structure and ground state.", "Its volume ends 5% smaller than in the measured structure from which it began. The calculation leaves out thermal and zero-point expansion.", "The magnetic order is undecided, since the lowest states are too close to rank with confidence."]}, "run_times": {"this_property": ["Our DFT code, r²SCAN+rVV10 single point with Bader charges (73 atoms, 72 k-points, spin-polarised): 4.3 min on 16 vCPUs (Intel Xeon)."]}}